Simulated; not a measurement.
{"formula": "Sr2CaSi2", "space_group": "Immm", "property": "Bader charges", "method": {"name": "r²SCAN, with Bader's analysis of the density", "program": "our DFT code", "known_error": "In our tests on over 100 crystals, our DFT code's and VASP's mean charges of an element differed by 0.01 e in the median, and by about 0.3 e at most, in perchlorates, where our DFT code's match a calculation with all the electrons."}, "notes": ["A Bader charge is not an oxidation state: in a salt it's usually smaller, and in an alloy it also counts how the atoms share the space.", "Our own script averages the atoms' charges, and gives any maximum of the density on a bond between two like atoms of a non-metal or metalloid to those atoms.", "Electrons between the atoms, as in an electride, count as an atom's unless the density has a maximum there."], "structure": {"cell": {"a": 4.735, "b": 6.582, "c": 9.427}, "sites": [["Sr", "4i", 0, 0, 0.3013], ["Ca", "2b", 0, 0.5, 0.5], ["Si", "4g", 0, 0.3062, 0]], "relaxed_in": "r²SCAN", "starting_structure": "a calculated one from the Alexandria database"}, "values": {"mean_charges_e": {"Sr": 1.28, "Ca": 1.28, "Si": -1.92}, "mean_basin_volumes_Å3": {"Sr": 22.0, "Ca": 17.7, "Si": 42.6}}, "ground_state": {"method": "r²SCAN", "program": "our DFT code", "energy_above_hull_meV_per_atom": 94, "magnetic_order": "none"}, "run_times": {"this_property": ["Our DFT code, r²SCAN single point with Bader charges (5 atoms, 648 k-points): 17 s on 4 vCPUs (Intel Xeon)."]}}